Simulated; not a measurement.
{"formula": "SrTiO3", "space_group": "R-3", "property": "electric field gradients and quadrupole couplings", "method": {"name": "r²SCAN", "program": "dft", "known_error": "In our tests on 74 crystals, 83 quadrupole couplings of various elements lay typically 10% from the measured ones, and within 25% four times in five, though small ones can be far off."}, "notes": ["The gradients are for atoms at rest. Vzz is the tensor's principal value of largest size. A coupling is the size of eQVzz/h, for the isotope's tabulated quadrupole moment Q (Stone, IAEA, INDC(NDS)-0833, 2021).", "The remaining notes are on the crystal's structure and ground state.", "In a wide-gap oxide of Ti, V, Nb, Ta, Mo or W, the gap in r²SCAN is typically 0 to 15% below the measured edge of absorption, by our tests."], "caution": "The crystal's structure or ground state is in some doubt; see the notes after the results.", "structure": {"cell": {"a": 5.378, "c": 15.838}, "sites": [["Sr", "6c", 0, 0, 0.131], ["Ti", "6c", 0, 0, 0.3468], ["O", "18f", 0.007, 0.4199, 0.9276]], "relaxed_in": "r²SCAN", "starting_structure": "a calculated one from the Open Quantum Materials Database"}, "values": {"sites": {"Sr": {"Vzz_1e21_V_per_m2": 1.02, "asymmetry": 0.0, "isotope": "87Sr", "quadrupole_coupling_size_MHz": 7.49, "highest_NQR_line_MHz": 1.25}, "Ti": {"Vzz_1e21_V_per_m2": -0.131, "asymmetry": 0.0, "Vzz_axis": "along c", "isotope": "49Ti", "quadrupole_coupling_size_MHz": 0.783, "highest_NQR_line_MHz": 0.168}, "O": {"Vzz_1e21_V_per_m2": -0.71, "asymmetry": 0.6, "isotope": "17O", "quadrupole_coupling_size_MHz": 0.439, "highest_NQR_line_MHz": 0.124}}}, "ground_state": {"method": "r²SCAN", "program": "dft", "energy_above_hull_meV_per_atom": 126, "magnetic_order": "none"}, "notes_on_the_results": {"notes": ["The remaining notes are on the crystal's structure and ground state.", "The crystal lies 126 meV per atom above another structure of this formula, one from the Materials Project in space group I4/mcm."]}, "run_times": {"this_property": ["r²SCAN single point with electric field gradients (10 atoms, 320 k-points): 9 s on 4 vCPUs (AMD EPYC)."]}}